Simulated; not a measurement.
{"formula": "Ti4Ge3Si", "space_group": "P2_1/m", "property": "Bader charges", "method": {"name": "r²SCAN, with Bader's analysis of the density", "program": "our DFT code", "known_error": "In our tests on over 100 crystals, our DFT code's and VASP's mean charges of an element differed by 0.01 e in the median, and by about 0.3 e at most, in perchlorates, where our DFT code's match a calculation with all the electrons."}, "notes": ["Sites are numbered by element in the order of the structure's list, and are given only where an element's atoms differ by 0.05 e or more.", "A Bader charge is not an oxidation state: in a salt it's usually smaller, and in an alloy it also counts how the atoms share the space.", "Our own script averages the atoms' charges, and gives any maximum of the density on a bond between two like atoms of a non-metal or metalloid to those atoms.", "Electrons between the atoms, as in an electride, count as an atom's unless the density has a maximum there."], "values": {"mean_charges_e": {"Ti": 1.26, "Ge": -1.27, "Si": -1.23}, "charges_of_unlike_sites_e": {"Ge1": -1.34, "Ge2": -1.22, "Ge3": -1.24}, "mean_basin_volumes_Å3": {"Ti": 11.0, "Ge": 20.5, "Si": 19.6}}, "structure": {"cell": {"a": 5.078, "b": 3.701, "c": 13.306, "beta": 90.22}, "sites": [["Ti", "2e", 0.1244, 0.25, 0.3367], ["Ti", "2e", 0.1334, 0.25, 0.8349], ["Ti", "2e", 0.3629, 0.25, 0.5926], ["Ti", "2e", 0.3672, 0.25, 0.0892], ["Ge", "2e", 0.6518, 0.25, 0.7735], ["Ge", "2e", 0.8376, 0.25, 0.5248], ["Ge", "2e", 0.8414, 0.25, 0.0261], ["Si", "2e", 0.6491, 0.25, 0.2731]], "relaxed_in": "r²SCAN", "starting_structure": "an ordered model of a disordered alloy, made by putting other elements into a structure from the Materials Project or the Crystallography Open Database and relaxing it with the learned potential PET-OMat"}, "ground_state": {"method": "r²SCAN", "program": "our DFT code", "energy_above_hull_meV_per_atom": 32, "magnetic_order": "none"}, "run_times": {"this_property": ["Our DFT code, r²SCAN single point with Bader charges (16 atoms, 352 k-points): 21 s on 16 vCPUs (AMD EPYC)."]}}